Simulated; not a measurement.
{"formula": "Lu2O3", "space_group": "P-3m1", "property": "band gap", "method": {"name": "HSE06, without phonons or spin–orbit coupling, but for the values that name the coupling", "program": "dft", "known_error": "In our tests on crystals other than halides to which it gave 4 to 6 eV, HSE06 missed 14 measured band gaps by 0.4 eV on average, nearly always too narrow, and 28 edges of absorption by as much, either way."}, "caution": "The crystal's structure or ground state is in some doubt; see the notes after the results.", "structure": {"cell": {"a": 3.566, "c": 5.756}, "sites": [["Lu", "2d", "1/3", "2/3", 0.2494], ["O", "1a", 0, 0, 0], ["O", "2d", "1/3", "2/3", 0.6461]], "relaxed_in": "r²SCAN", "starting_structure": "a calculated one from the Materials Project"}, "values": {"band_gap_eV": 5.53, "gap_type": "direct", "valence_top_at": "Γ", "conduction_bottom_at": "Γ", "least_direct_gap_eV": 5.53, "band_gap_with_spin_orbit_eV": 5.46}, "measured": ["Measured on Lu2O3 (cubic, Ia-3): band gap 5.8 eV.", "Measured on Lu2O3 (Ia-3): band gap 5.5 eV."], "ground_state": {"method": "r²SCAN", "program": "dft", "energy_above_hull_meV_per_atom": 81, "band_gap_eV": 4.52, "magnetic_order": "none"}, "notes_on_the_results": {"notes": ["The gap with spin–orbit coupling is HSE06's, less the 0.07 eV that the coupling takes from the gap in r²SCAN on this structure.", "The remaining notes are on the crystal's structure and ground state.", "The crystal lies 81 meV per atom above another structure of this formula, a measured one (COD 1537844) in space group Ia-3."]}, "run_times": {"this_property": ["HSE06 single point with band energies (5 atoms, 108 k-points, bands at 3 k-points): 8 s on 16 vCPUs (AMD EPYC).", "r²SCAN+SOC single point with band energies (5 atoms, 196 k-points, with a search for the band edges over many further k-points): 6 s on 16 vCPUs (AMD EPYC).", "Together these used 3.7 vCPU-minutes.", "Of these, the runs added for a study of the band edges with spin–orbit coupling (methods run: r²SCAN+SOC) used 96 vCPU-seconds.", "A calculation may also rest on runs that weren't added for it."]}}